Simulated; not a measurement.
{"formula": "CuZn2GaSe4", "space_group": "I-42m", "property": "point defect", "of": {"defect": "Cu vacancy"}, "method": {"name": "DD-RSH-CAM supercell at one k-point, with the atoms held where r²SCAN left them after a search in PBEsol, and corrected for its size", "program": "VASP 6.6.1, with our DFT code for the band gap and the permittivities, and pydefect 0.10.1 for the correction", "known_error": "This sort of defect wasn't checked systematically, but donors' levels deeper than 0.1 eV were 0.4 eV from measured ones on average, and anion vacancies' 0.2 eV."}, "notes": ["Charges from +1 to −1 were calculated, in a supercell of 48 atoms whose images lie 10.5 Å apart. There, at one mean-value k-point, away from Γ, VASP relaxed six defect structures with PBEsol, and then, with r²SCAN, the best at each charge that the defect held. A relaxation stops, often at its first step in the second functional, once it is predicted to gain under 4 meV more in the first or 8 meV in the second, and that gain is counted. One that runs out of steps may have up to 50 meV left. The size correction (after Kumagai and Oba) uses a static permittivity of 10.3 to 10.5 by axis.", "A shallow level's depth isn't the hybrid's own, since the model takes its mass and permittivity from the study in r²SCAN.", "The remaining notes are on the crystal's structure and ground state.", "r²SCAN puts Cu's and Ag's filled d levels too high, so such a compound's gap is typically 0.6 to 1.1 eV too narrow, and can close."], "caution": "Some of these results are doubtful; see the notes after them.", "values": {"host_band_gap_eV": 2.43, "stable_charges": [0, -1], "transition_levels": [{"charges": "0/-1", "above_valence_band_eV": 0.06, "below_conduction_band_eV": 2.37, "kind": "shallow acceptor"}]}, "structure": {"cell": {"a": 5.641, "c": 11.197}, "sites": [["Cu", "2a", 0, 0, 0], ["Zn", "4d", 0, 0.5, 0.25], ["Ga", "2b", 0, 0, 0.5], ["Se", "8i", 0.2492, 0.2492, 0.1226]], "relaxed_in": "r²SCAN", "starting_structure": "a calculated one from the Materials Project"}, "ground_state": {"method": "r²SCAN", "program": "our DFT code", "energy_above_hull_meV_per_atom": 4, "magnetic_order": "none"}, "notes_on_the_results": {"notes": ["VASP then ran DD-RSH-CAM on two of the defect's structures and on the perfect cell, with the atoms held. Those are the states that were stable in r²SCAN or might become so, and the hybrid hasn't tested any other charge. The valence-band top is the perfect cell's highest level, moved by r²SCAN's step from its k-point to the true top, and the gap of 2.4 eV is DD-RSH-CAM's by our DFT code. DD-RSH-CAM's share of exact exchange falls from 100% at short range to 13% at long range, which is the inverse of the crystal's electronic permittivity, and is half way between at 0.4 Å. In our tests DD-RSH-CAM gives Cu₂O its measured gap, but makes those of CuCl, CuBr and CuI 0.5 to 0.8 eV too wide.", "As the Fermi level rises through the gap, the defect's charge goes from 0 to −1. (0/−1) is shallow: no deeper state of its hole was found, and a hydrogen-like model with a calculated band mass of 0.48 free-electron masses binds it by roughly 0.06 eV. No positive state was found to be stable in the gap.", "Counting from the valence-band top, the study from r²SCAN's energies, in HSE06's gap of 1.8 eV, has (0/−1) shallow, about 0.06 eV from the valence-band top by a hydrogen-like model.", "At a charge of −1, its 4 nearest Se (at first 2.42 Å away) move about 0.1 Å inwards.", "In DD-RSH-CAM some of the charge is in a band at a charge of 0, so that state is left out.", "These further numbers aren't settled. A state at a charge of 0 isn't counted, since some of the charge is in a band. If it is counted, then by DD-RSH-CAM's own states, at 0 and −1, (0/−1) lies 0.25 eV above the valence-band top. The energy of so spread a hole depends on the cell. At its one k-point, the perfect crystal's highest filled level lies 0.15 eV below the valence-band top, and the hole gains up to 0.23 eV by exchange with itself."]}, "run_times": {"this_property": ["Our DFT code, r²SCAN DFPT permittivity and Born charges with their ground state (8 atoms, 147 k-points, 8×8×8 k-mesh for the density and further k-points of its own for the field's response): 29 s on 16 vCPUs (AMD EPYC).", "Our DFT code, RPA@r²SCAN dielectric matrix at one q-point with its ground state (8 atoms, 4 k-points, 743 empty bands, 150 eV screening cutoff): 13 s on 16 vCPUs (AMD EPYC).", "Our DFT code, DD-RSH-CAM single point (8 atoms, 75 k-points): 38 s on 16 vCPUs (AMD EPYC).", "Our DFT code, r²SCAN single point (8 atoms, 75 k-points): 8 s on 4 vCPUs (Intel Xeon 6975P-C).", "Our DFT code, HSE06 single point (8 atoms, 75 k-points): 33 s on 16 vCPUs (AMD EPYC).", "Our DFT code, r²SCAN single point with band energies (8 atoms, 5×5×5 k-mesh, bands at 4 k-points): 11 s on 4 vCPUs (AMD EPYC).", "Our DFT code, r²SCAN DFPT Γ-point phonons, permittivity and Born charges with their ground state (8 atoms, 147 k-points, 8×8×8 k-mesh for the density and further k-points of its own for the field's response): 67 s on 16 vCPUs (AMD EPYC).", "pydefect, finite-size charge corrections, 6 runs: 2 to 4 s each on 4 vCPUs (AMD EPYC), summing to 14 s.", "Its runs, timed or not, include those on the perfect crystal, and the semilocal search for the defect's structures."]}}